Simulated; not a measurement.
{"formula": "CsAg5Te3", "space_group": "P4_2/mnm", "property": "point defect", "of": {"defect": "F on Te's site", "site": ["Te", "4f", 0.3998, 0.3998, 0]}, "method": {"name": "HSE06 supercell at one k-point, with the atoms held where r²SCAN+rVV10 left them after a search in PBEsol, and corrected for its size", "program": "VASP 6.6.1, with our DFT code for the band gap and the permittivities, and pydefect 0.10.1 for the correction"}, "notes": ["Only the nearest neighbours are listed, so longer bonds may be left out.", "A shallow level's depth isn't the hybrid's own, since the model takes its mass and permittivity from the study in r²SCAN.", "The remaining notes are on the crystal's structure and ground state.", "The ground state's band edges weren't searched for again with spin–orbit coupling, so its gap with that may be too wide. The ground state's two gaps alone don't show whether spin–orbit coupling has inverted the bands.", "r²SCAN+rVV10 puts Cu's and Ag's filled d levels too high, so such a compound's gap is typically 0.6 to 1.1 eV too narrow, and can close."], "structure": {"cell": {"a": 14.619, "c": 4.547}, "sites": [["Cs", "4f", 0.1114, 0.1114, 0], ["Ag", "4g", 0.1802, 0.8198, 0], ["Ag", "8i", 0.0143, 0.3977, 0], ["Ag", "8i", 0.211, 0.415, 0], ["Te", "4f", 0.3998, 0.3998, 0], ["Te", "8i", 0.1765, 0.6146, 0]], "relaxed_in": "r²SCAN+rVV10", "starting_structure": "a measured one from the Crystallography Open Database"}, "values": {"host_band_gap_eV": 0.52, "stable_charges": [1, 0], "transition_levels": [{"charges": "+1/0", "above_valence_band_eV": 0.51, "below_conduction_band_eV": 0.01, "kind": "shallow donor"}]}, "ground_state": {"method": "r²SCAN+rVV10", "program": "our DFT code", "energy_above_hull_meV_per_atom": 0, "magnetic_order": "none"}, "notes_on_the_results": {"notes": ["Charges from +1 to −1 were calculated, in a supercell of 108 atoms whose images lie 13.6 Å apart. There, at one mean-value k-point, away from Γ, VASP relaxed eleven defect structures with PBEsol, and then, with r²SCAN+rVV10, the best at each charge that the defect held. A relaxation stops, often at its first step in the second functional, once it is predicted to gain under 4 meV more in the first or 8 meV in the second, and that gain is counted. One that runs out of steps may have up to 50 meV left. The size correction (after Kumagai and Oba) uses a static permittivity taken as 15.7 to 19.2 by axis. In our DFT code's perturbation theory with r²SCAN a polar vibration is too near zero in frequency to fix the permittivity, and that vibration is taken as real and very soft. That functional gives this crystal a direct gap of only 0.20 eV, so the permittivity is a rough one, from a coarse k-mesh that avoids the points of high symmetry. Of two sites it is on the one that is lowest at a charge of +1, by 0.18 eV in PBEsol. Its other charges were started only there, and on another site its levels may differ.", "VASP then ran HSE06 on three of the defect's structures and on the perfect cell, with the atoms held. Those are the states that were stable in r²SCAN or might become so, and the hybrid hasn't tested any other charge. The valence-band top is the perfect cell's highest level, moved by r²SCAN's step from its k-point to the true top, and the gap of 0.5 eV is HSE06's by our DFT code. These values leave out spin–orbit coupling, which narrows the ground state's gap by 0.09 eV.", "As the Fermi level rises through the gap, the defect's charge goes from +1 to 0. (+1/0) is shallow: no deeper state of its electron was found, and a hydrogen-like model with a calculated band mass of 0.24 free-electron masses binds it by roughly 0.012 eV. No negative state was found to be stable in the gap (though the crossing (+1/−1) lies only 0.12 eV inside the conduction band).", "Counting from the valence-band top, the study from r²SCAN+rVV10's energies, in the same gap, has (+1/−1) at 0.48 eV.", "At a charge of +1, it has 3 Ag at 2.32 to 2.47 Å, where Te had 4 Ag at 2.77 to 2.81 Å and 4 Cs at 3.84 Å (of which 4 Cs are now 4.32 to 4.70 Å away and 1 Ag is now 3.14 Å away), and lies 1.1 Å off the site."], "on_the_method": {"known_error": "Twenty donors' levels were 0.13 eV from measured ones on average, but the eight deeper than 0.1 eV were 0.3 off and the worst 1.2."}}, "run_times": {"this_property": ["Our DFT code, r²SCAN single point (36 atoms, 12 k-points): 41 s on 4 vCPUs (AMD EPYC).", "Our DFT code, r²SCAN single point (36 atoms, 40 k-points): 25 s on 16 vCPUs (AMD EPYC).", "Our DFT code, r²SCAN single point with band energies, 2 runs (36 atoms, 32 k-points): 27 s (bands at 3 k-points) and 40 s (bands at 33 k-points) on 16 vCPUs.", "Our DFT code, HSE06 single point, 2 runs (36 atoms, 6 k-points): 3.0 to 3.5 min each on 32 vCPUs (Intel Xeon).", "Our DFT code, HSE06 single point with band energies (36 atoms, 6 k-points, bands at 3 k-points): 6.0 min on 32 vCPUs (Intel Xeon).", "Our DFT code, r²SCAN single point with band energies (36 atoms, 20 k-points, bands at 4 k-points): 49 s on 16 vCPUs (Intel Xeon).", "Our DFT code, r²SCAN DFPT permittivity and Born charges with their ground state (36 atoms, 12 k-points): 21 min on 16 vCPUs (AMD EPYC).", "Our DFT code, r²SCAN DFPT Γ-point phonons with their ground state (36 atoms, 12 k-points): 8.6 h on 16 vCPUs (Intel Xeon).", "pydefect, finite-size charge corrections, 11 runs: 2 to 3 s each on 4 vCPUs, summing to 23 s.", "Its runs, timed or not, include those on the perfect crystal, and the semilocal search for the defect's structures."]}}